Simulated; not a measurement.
{"formula": "Ge4SiS6", "space_group": "Cc", "property": "effective masses", "method": {"name": "r²SCAN+rVV10 without spin–orbit coupling or phonons, as the bare bands' conductivity masses, averaged over each edge's carriers at 300 K", "program": "The DFT code and BoltzTraP2 26.3.1", "known_error": "In our tests against HSE06 with spin–orbit coupling, r²SCAN's mean masses were 8% off for the electrons of 12 semiconductors and 13% off for the holes of nine, which were mostly too light."}, "notes": ["The layers lie in the bc plane.", "A carrier's mass is the harmonic mean over directions.", "The distance to the next band is the least at one k-point, among the states within 0.1 eV of the edge.", "Coordinates of k are in the reciprocal axes of the conventional cell.", "The remaining notes are on the crystal's structure and ground state.", "The gap in r²SCAN+rVV10 is typically 20 to 30% too narrow, by our tests."], "structure": {"cell": {"a": 13.762, "b": 6.585, "c": 12.298, "beta": 110.94}, "sites": [["Ge", "4a", 0, 0.0534, 0], ["Ge", "4a", 0.0424, 0.3742, 0.2851], ["Ge", "4a", 0.2261, 0.2797, 0.7194], ["Ge", "4a", 0.3701, 0.0943, 0.0613], ["Si", "4a", 0.3175, 0.2331, 0.2897], ["S", "4a", 0.0644, 0.2469, 0.4642], ["S", "4a", 0.2306, 0.2474, 0.11], ["S", "4a", 0.2505, 0.0004, 0.8622], ["S", "4a", 0.3068, 0.4968, 0.3863], ["S", "4a", 0.3717, 0.2288, 0.6609], ["S", "4a", 0.4812, 0.2301, 0.3225]], "relaxed_in": "r²SCAN+rVV10", "starting_structure": "a calculated one from the Alexandria database"}, "values": {"electron_mass_mₑ": 1.1, "electron_masses_by_direction_mₑ": {"at 8° from the normal to the ab plane": 0.5, "along b": 2.2, "at 8° from a": 4.2}, "electron_mass_within_layers_mₑ": 0.98, "electron_density_of_states_mass_mₑ": 2.3, "effective_density_of_conduction_states_at_300_K_per_cm3": 9e+19, "conduction_bottom_at": "near k = (0.47, 0, −0.18)", "distance_to_the_next_conduction_band_eV": 0.08, "hole_mass_mₑ": 1.6, "hole_masses_by_direction_mₑ": {"at 9° from a": 1.3, "at 9° from the normal to the ab plane": 1.6, "along b": 2.3}, "hole_mass_within_layers_mₑ": 1.8, "hole_density_of_states_mass_mₑ": 2.3, "effective_density_of_valence_states_at_300_K_per_cm3": 8.8e+19, "valence_top_at": "near k = (0.56, 0, 0.28)", "distance_to_the_next_valence_band_eV": 0.13}, "ground_state": {"method": "r²SCAN+rVV10", "program": "dft", "energy_above_hull_meV_per_atom": 123, "magnetic_order": "none"}, "run_times": {"this_property": ["r²SCAN+rVV10 single point with band energies, 6 runs (22 atoms, 24 k-points): from 21 s (bands at 36 k-points) to 86 s (bands at 320 k-points) on 16 vCPUs (AMD EPYC), summing to 5.8 min.", "r²SCAN+rVV10 single point with band energies (22 atoms, 24 k-points, bands at 2 k-points): 26 s on 4 vCPUs (AMD EPYC).", "BoltzTraP2, band interpolation and Boltzmann transport (22 atoms, 7 bands, 575 irreducible k-points): 22 s on 4 vCPUs (AMD EPYC).", "Together these used 96 vCPU-minutes."]}}